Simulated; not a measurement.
{"material": "amorphous Si₈₄Ba₆Al₅B₅ oxynitride with 22% N", "nominal_atomic_percent": {"Al": 1.85, "B": 1.85, "Ba": 2.22, "N": 13.86, "O": 49.14, "Si": 31.08}, "how_its_cells_were_made": "The learned potential PET-MAD-S 1.6 cooled 6 melts of about 99 atoms (starting temperature 4300 to 4500 K) at 120 K/ps, with its pressure corrected to DFT's, to 45% of their starting temperature, and then to 300 K in a few ps. VASP, in r²SCAN+rVV10 without spin, then relaxed each glass's atoms and volume at 0 K. Springs kept the hot anions from pairing. So fast a quench leaves more disorder than a real glass has, and the composition may really crystallise or unmix.", "cell": "Number 4 of 6. One cell's values scatter about the glass's.", "atoms_in_the_cell": {"Al": 1, "B": 2, "Ba": 3, "N": 13, "O": 48, "Si": 30}, "structure": {"method": "A learned potential's quench, last relaxed in r²SCAN+rVV10 by our DFT code.", "cubic_cell_side_angstrom": 11.152, "positions_angstrom": {"Al": [[2.16, 2.65, 3.0]], "B": [[3.19, 5.04, 2.38], [8.96, 4.95, 4.65]], "Ba": [[9.33, 9.65, 9.63], [9.89, 1.06, 2.25], [7.35, 10.2, 5.04]], "N": [[6.85, 6.47, 1.95], [8.93, 5.3, 0.34], [9.57, 9.48, 3.75], [3.92, 2.77, 6.96], [6.29, 7.45, 4.63], [3.3, 10.5, 3.81], [4.88, 8.65, 8.89], [1.67, 1.03, 2.21], [0.86, 9.68, 2.48], [8.73, 4.8, 3.18], [6.19, 4.55, 0.08], [3.15, 10.06, 1.07], [2.81, 3.83, 1.79]], "O": [[4.31, 5.71, 1.94], [8.03, 2.1, 3.71], [0.64, 3.06, 3.7], [5.7, 4.26, 8.55], [0.61, 5.81, 0.1], [10.49, 1.78, 9.96], [10.42, 1.71, 5.38], [10.08, 4.39, 5.25], [8.08, 5.55, 5.51], [9.23, 9.96, 1.03], [8.62, 0.14, 6.88], [7.62, 7.93, 9.6], [6.74, 9.51, 7.61], [1.41, 2.97, 10.9], [8.18, 3.15, 9.81], [10.59, 7.06, 9.67], [6.34, 2.5, 6.82], [3.33, 7.18, 7.3], [3.72, 3.98, 10.28], [1.67, 2.03, 8.49], [3.55, 1.64, 0.36], [1.85, 9.31, 6.69], [9.4, 7.4, 2.0], [5.27, 0.15, 2.7], [5.55, 5.0, 5.97], [4.92, 8.53, 2.49], [2.29, 7.28, 9.58], [5.2, 0.71, 5.33], [4.64, 6.27, 9.65], [0.61, 7.6, 4.15], [8.07, 2.98, 1.26], [1.21, 3.31, 6.26], [4.4, 9.43, 6.34], [9.71, 2.45, 7.66], [10.38, 4.41, 9.38], [11.14, 0.03, 7.24], [4.95, 0.31, 7.9], [0.92, 8.57, 0.07], [2.36, 7.61, 2.11], [6.16, 3.93, 2.72], [7.32, 8.98, 2.58], [3.06, 7.76, 4.77], [0.76, 10.53, 4.71], [2.46, 5.53, 3.47], [1.42, 0.37, 10.64], [2.28, 0.83, 6.28], [6.63, 6.9, 7.3], [3.55, 2.13, 3.93]], "Si": [[6.3, 7.74, 3.01], [4.32, 0.75, 3.97], [5.07, 1.48, 6.76], [0.98, 1.77, 9.92], [11.14, 3.18, 5.15], [1.85, 8.93, 1.34], [0.93, 7.18, 10.4], [5.14, 9.86, 7.73], [1.75, 10.87, 3.29], [2.95, 3.19, 0.27], [5.09, 4.76, 9.94], [9.86, 1.07, 6.78], [9.66, 2.97, 9.16], [7.71, 3.38, 2.86], [8.54, 6.03, 1.93], [6.62, 6.29, 5.76], [2.27, 2.34, 7.01], [11.13, 9.07, 3.79], [2.48, 0.49, 0.76], [1.24, 10.76, 6.33], [3.75, 7.37, 8.88], [5.81, 5.15, 1.69], [7.82, 3.99, 0.0], [10.29, 5.59, 10.49], [6.57, 8.04, 8.46], [3.16, 8.39, 6.23], [8.91, 8.97, 2.25], [5.36, 3.82, 7.04], [4.27, 9.98, 2.43], [2.12, 7.1, 3.64]]}}, "density": {"method": "The volume that VASP's r²SCAN+rVV10 gave after the learned potential's quench.", "known_error": "It was 4% from the measured density (root mean square) in 45 oxide glasses and dense films.", "g_per_cm3": 2.7}, "thermal_conductivity": {"method": "Calculated by the harmonic theory of Allen and Feldman, in r²SCAN+rVV10 without spin, by our plane-wave PAW DFT code. That relaxed the cell's atoms again at its volume, to 0.003 eV/Å, and found its force constants by perturbation theory, at 500 eV and Γ. They were interpolated to 4×4×4 wavevectors, with the long-ranged forces of the Born charges. A mode's diffusivity sums its couplings to the others by the heat flux, and we gave that sum's delta function a Gaussian's standard deviation of 1.6 meV, which is four spacings of the lower half of the modes. The modes have Bose–Einstein statistics, and the structure is frozen at every temperature. Anharmonicity, the long free paths of sound waves, any electrons' heat and a film's interfaces are left out.", "known_error": "It usually reads low, and it failed its check on films. For about 55 bulk oxide glasses at room temperature, it gave a median 0.8 of the measured value, and 0.65 to 1.1 for eight in ten. About a quarter of those were measured as diffusivities, which we multiplied by our own heat capacities. For 19 oxide and nitride films the median was 0.8 too, but that range was 0.5 to 1.6, and it predicted the changes between one laboratory's films no better than assuming none. In–Zn and In–Ga–Zn oxides read 0.45 to 0.75, and no oxide of Hf or Zr could be checked. Other temperatures are nearly unchecked, and the cold values can be much lower still, as Si₃N₄'s was at 100 K.", "at_300_k_w_per_m_k": 0.718, "along_x_y_and_z_at_300_k_w_per_m_k": [0.67, 0.775, 0.711], "by_temperature_w_per_m_k": {"100 K": 0.334, "150 K": 0.476, "200 K": 0.579, "250 K": 0.658, "300 K": 0.718, "400 K": 0.804, "500 K": 0.859, "600 K": 0.895}}, "dielectric_response": {"method": "Perturbation theory in r²SCAN+rVV10 by our DFT code, on a shifted 2×2×2 mesh, with the ions' part from the harmonic modes at Γ. One soft mode can dominate that part in a cell.", "known_error": "These weren't themselves checked against measurements. In 356 oxide cells both constants were a median 2% above those of a method in VASP, whose static constant erred by about 25% against measured oxides. That one was 1.6 to 1.8 times too high for five of nine films with much La or Zr, and only 0.4 to 0.6 of the four highest measured constants, those of Nb₂O₅, SrTa₂O₆, LaLuO₃ and a bismuth borate.", "electronic_dielectric_constant": 2.54, "static_dielectric_constant": 5.66, "mean_born_charges_e": {"Al": 2.53, "B": 2.3, "Ba": 2.58, "N": -1.99, "O": -1.7, "Si": 3.08}}, "run_times": ["r²SCAN+rVV10 relaxation, perturbation theory with a field and Allen–Feldman sums in our DFT code (97 atoms): 369 s on 16 vCPUs (AMD EPYC)."]}